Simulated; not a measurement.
{"formula": "CoTcO4Cl", "space_group": "P-1", "property": "magnetic ground state among collinear orders", "method": {"name": "r²SCAN+U+rVV10 (U = 2.3 eV on Co)", "program": "dft", "known_error": "On oxides and halides with a U in our tests, it told rightly whether a magnet has a net moment or is an antiferromagnet in 158 of 184, missed measured ordered moments by 0.3 μB on average, and gave an order to 10 of 11 that really have none. Its competing phases and elements may have used any of our builds. Put on one zero, their energies agreed within 0.13 meV per atom in nine of ten, but about one magnetic run in fifty ended in another state."}, "notes": ["The moments are spins alone, and a site's is that within a sphere whose radius is about 0.4 of its atom's shortest bond.", "A label such as O3 counts that element's sites, in the structure's order.", "In our tests on oxides, the gap in r²SCAN with a U missed measured ones by 0.5 eV on average, and was about as often too wide as too narrow.", "With a U, an order of the d orbitals can distort a crystal far more than it really does."], "caution": "Some of these results are doubtful; see the notes after them.", "structure": {"cell": {"a": 5.821, "b": 6.054, "c": 6.854, "alpha": 103.15, "beta": 111.65, "gamma": 95.57}, "sites": [["Co", "2i", 0.1833, 0.3903, 0.3892], ["Tc", "2i", 0.1935, 0.2292, 0.8461], ["O", "2i", 0.0324, 0.9502, 0.7111], ["O", "2i", 0.1161, 0.4104, 0.6713], ["O", "2i", 0.1182, 0.3301, 0.0654], ["O", "2i", 0.4954, 0.766, 0.0636], ["Cl", "2i", 0.445, 0.7588, 0.5365]], "relaxed_in": "r²SCAN+U+rVV10 (U = 2.3 eV on Co)", "starting_structure": "a calculated one from the Alexandria database"}, "values": {"magnetic_order": "ferromagnetic", "kind_of_order_is_decided_in_this_method": false, "net_moment_μB_per_formula_unit": 3.0, "magnetisation_T": 0.33, "site_moments_μB": {"Co": 2.57, "O3": 0.03, "Cl": 0.09}, "list_of_orders": [{"order": "parallel spins", "energy_meV_per_magnetic_atom": 0}, {"order": "spins opposed in none of the Co–Co pairs at 3.26 Å, all at 3.42 Å, none at 5.49 Å and none at 5.74 Å", "energy_meV_per_magnetic_atom": 0.2}, {"order": "spins opposed in none of the Co–Co pairs at 3.26 Å, half at 3.42 Å, none at 5.49 Å and half at 5.74 Å", "energy_meV_per_magnetic_atom": 0.3}, {"order": "spins opposed in none of the Co–Co pairs at 3.26 Å, none at 3.42 Å, none at 5.49 Å and all at 5.74 Å", "energy_meV_per_magnetic_atom": 0.4}, {"order": "spins opposed in all of the Co–Co pairs at 3.26 Å, none at 3.42 Å, none at 5.49 Å and none at 5.74 Å", "energy_meV_per_magnetic_atom": 2.0}]}, "ground_state": {"method": "r²SCAN+U+rVV10", "program": "dft", "energy_above_hull_meV_per_atom": 19}, "notes_on_the_results": {"notes": ["By their coarse meshes of k-points, the list's energies can be several meV off.", "The crystal's relaxation began in space group C2/m with 14 atoms in the primitive cell, and didn't keep that symmetry.", "The crystal's strongest bonds, judged by their lengths, formed layers before its relaxation, and now form a three-dimensional network.", "The magnetic order is undecided, since the lowest states are too close to rank with confidence. One of them has opposed spins and no net moment, and the values are for another.", "This is the lowest state found from 23 collinear starts. The list's distances and energies, per Co, are from rougher runs with fewer k-points, on the structure relaxed from parallel spins. With the full k-points, and relaxed only where that promised a gain, the best other state lies 0.2 meV per Co higher. The gap depends on the order: in r²SCAN+U+rVV10 and on the same k-points, another state, with opposed spins and no net moment, has a gap that is 0.19 eV wider. In the rougher runs, an opposed order at +1.3 meV per Co has a gap in r²SCAN+U+rVV10 that is 0.24 eV wider than parallel spins'. The list leaves out further states, from +1.2 up.", "The electrons with a U may settle in several states, and this is the lowest that a search found in this cell. The orbitals with a U have less symmetry than the starting structure, and the atoms were free to follow. A run that starts from free atoms' orbitals, with high parallel spins, ends instead in another insulating state. Before DFT's relaxation, which may have begun from a structure that a learned potential had relaxed, that lies 2 meV per atom above the lowest state that a search of the orbitals finds."]}}